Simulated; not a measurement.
{"formula": "K6OTe2", "space_group": "P-3m1", "property": "electric field gradients and quadrupole couplings", "method": {"name": "r²SCAN+rVV10", "program": "dft", "known_error": "In our tests on 74 crystals, 83 quadrupole couplings of various elements lay typically 10% from the measured ones, and within 25% four times in five, though small ones can be far off."}, "notes": ["The gradients are for atoms at rest. Vzz is the tensor's principal value of largest size. A coupling is the size of eQVzz/h, for the isotope's tabulated quadrupole moment Q (Stone, IAEA, INDC(NDS)-0833, 2021).", "Spin–orbit coupling is left out, which can move the gradients at and beside Te. In our tests it moved some heavy elements' by next to nothing, and Bi's in Bi₂Se₃ by over half.", "The remaining notes are on the crystal's structure and ground state.", "The gap in r²SCAN+rVV10 is typically 20 to 30% too narrow, by our tests."], "structure": {"cell": {"a": 7.495, "c": 5.884}, "sites": [["K", "6i", 0.1707, 0.8293, 0.2237], ["O", "1a", 0, 0, 0], ["Te", "2d", "1/3", "2/3", 0.7318]], "relaxed_in": "r²SCAN+rVV10", "starting_structure": "a calculated one from the Alexandria database"}, "values": {"sites": {"K": {"Vzz_1e21_V_per_m2": -3.74, "asymmetry": 0.44, "Vzz_axis": "towards a neighbouring O", "isotope": "39K", "quadrupole_coupling_size_MHz": 5.46, "highest_NQR_line_MHz": 2.82}, "O": {"Vzz_1e21_V_per_m2": 3.26, "asymmetry": 0.0, "isotope": "17O", "quadrupole_coupling_size_MHz": 2.02, "highest_NQR_line_MHz": 0.606}, "Te": {"Vzz_1e21_V_per_m2": -1.59, "asymmetry": 0.0}}}, "ground_state": {"method": "r²SCAN+rVV10", "program": "dft", "energy_above_hull_meV_per_atom": 0, "magnetic_order": "none"}, "run_times": {"this_property": ["r²SCAN+rVV10 single point with electric field gradients (9 atoms, 175 k-points): 26 s on 4 vCPUs (Intel Xeon)."]}}